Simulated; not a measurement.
{"material": "amorphous SiO₂/largely crystalline HfO₂ with an oxide layer of 75% Be and 25% Tb", "family": "dipole layers between amorphous silica and largely crystalline hafnia", "design": {"dopant": "Be", "codopant": "Tb", "share": 25}, "added_cations_1e14_per_cm2": {"Be": 5.44, "Tb": 1.81}, "method": "Learned potentials made this structure. NEP89 quenched the two films, and PET-MAD relaxed them, and then, with every mass set to 25 u, melted the middle of the stack at 5000 K, held it at 3200 K for 4.5 ps, cooled it to 1400 K in 9 ps and then to 100 K, and relaxed it. r²SCAN in our DFT code at 500 eV (PAW, Γ point, dipole correction) then relaxed it for up to 12 steps, towards 0.12 eV/Å. Atoms tagged 0 stayed where the potentials put them, and those tagged 2 moved as one body. The undoped stacks' and crystalline oxides' values were calculated beforehand in our DFT code, with the same PAW files. A threshold shift is the vacuum step of a blank, which is the same stack with a layer of HfO₂, less this stack's. The learned potential is poor for open 4f shells, so it melted Y in place of Tb, and only the DFT relaxation tells the two apart. There Tb is trivalent, with its 4f electrons held in the core, so their levels are left out of the gap.", "check_against_measurements": "This method missed its check: for six elements, differences between mean shifts were 0.32 V off, where 0.25 was allowed and predicting no change gives 0.44. That supports a large change's direction, and not its size. The other quantities are unchecked. No measured shift was compared for Be. No measured shift was compared for Tb.", "limits": "There is no silicon channel, gate metal or fixed charge, and the layer was put at the interface by hand. The potentials have no explicit long-range electrostatics. PET-MAD's energies favour large dipoles more than r²SCAN's do, so it probably exaggerates differences between layers. The slab's free faces can set its gap. The melt's height is fixed by an assumed volume for each oxide, which the added thickness mostly repeats.", "note": "This is one small glass. Its step scatters from glass to glass by 0.6 to 1.2 V, depending on the layer, so only the mean of many is a prediction. A state's shares are as our DFT code divides it among the atoms, and another division would give other shares.", "caution": "Some of these results are doubtful; see the notes after them.", "zero_of_the_shifts": "The blank only adds HfO₂ to HfO₂, which should shift nothing, yet its vacuum step lies 0.26 ± 0.05 V from that of the stack with no layer, for an unknown cause. So the zero of these shifts is unsure by about that much, and those from the blank were mostly more negative than the measured ones. This layer's mean shift is negative from the blank and positive from the stack with no layer, so the calculation doesn't show which way it moves a threshold.", "threshold_shift_of_all_cells_V": {"mean": -0.131, "standard_error": 0.073, "cells": 128, "mean_from_the_stack_with_no_layer": 0.133}, "r2SCAN": {"vacuum_step_hafnia_less_silica_eV": -1.405, "slab_gap_eV": 4.469, "highest_filled_state_shares": {"O": 0.94, "Si": 0.02, "Hf": 0.0, "Tb": 0.02, "Be": 0.01}, "lowest_empty_state_shares": {"O": 0.4, "Si": 0.0, "Hf": 0.59, "Tb": 0.0, "Be": 0.0}, "threshold_shift_V": 0.139, "largest_force_left_eV_per_angstrom": 0.079, "dopants": {"Be": {"effective_coordination_number": 3.23, "oxygen_bond_angstrom": 1.569, "share_of_its_oxygens_on_Si": 0.81, "share_of_its_oxygens_on_Hf": 0.56}, "Tb": {"effective_coordination_number": 4.93, "oxygen_bond_angstrom": 2.304, "share_of_its_oxygens_on_Si": 0.8, "share_of_its_oxygens_on_Hf": 0.4}}, "Si_O_Si_bridges": 37, "oxygens_on_one_Si": 23, "O_O_bonds": 0}, "structure_from_the_learned_potentials": {"cell_angstrom": [10.5, 10.5, 28.0], "elements": "O O Si O O O O O O Si Si O Si Si Si O O O Si O O O Si O O O Si Si O O Si O O O Si O Si O O Si O O O O O Si O Si O Si Si O O Si Si Si O O O O O Si O O O O Si Si O O O O Hf O O Hf Hf O O Hf O O O Hf O O O O O O O O O Hf O O O Hf Hf O O Hf O Hf O O Hf O Hf O Hf O O O Hf O Hf Hf O O O O O Hf Hf O Hf Hf Hf Hf O O O O O O Hf O O O O Hf O O Tb O O Be O O Tb Be Be O O O O Be Be Be O", "tags": "01111011100000101111101111100001011011100010001001100011011011101101010121122121111122211211222211222111122221212111122222112112111111221122222211111111111111111", "positions_angstrom": [[4.499, 5.243, 8.07], [2.021, 2.656, 9.704], [3.83, 4.788, 14.656], [6.134, 7.977, 11.822], [4.104, 1.147, 14.229], [5.368, 9.921, 7.9], [3.818, 6.389, 14.255], [1.535, 9.59, 11.556], [0.059, 5.54, 10.099], [0.792, 3.009, 8.72], [7.914, 2.068, 6.446], [8.447, 5.785, 8.579], [2.76, 0.124, 5.706], [0.438, 2.083, 5.935], [9.248, 6.477, 9.861], [2.792, 8.955, 5.292], [1.8, 4.415, 11.725], [9.994, 7.973, 10.018], [9.99, 7.0, 15.237], [8.08, 6.451, 10.983], [1.269, 7.083, 11.737], [0.823, 3.657, 5.551], [5.503, 9.227, 12.614], [6.014, 1.089, 9.926], [8.086, 1.913, 11.248], [9.439, 4.039, 12.158], [2.73, 3.153, 11.056], [3.788, 9.513, 8.093], [1.086, 4.467, 8.001], [6.609, 2.054, 5.441], [2.963, 7.455, 6.123], [5.518, 6.028, 10.278], [4.731, 3.863, 5.816], [5.364, 8.566, 14.16], [4.229, 5.298, 9.646], [4.02, 1.155, 5.287], [1.483, 5.79, 10.817], [0.714, 6.528, 14.364], [6.463, 0.012, 12.343], [8.201, 5.135, 7.122], [9.337, 1.757, 5.693], [6.716, 5.608, 6.553], [0.061, 1.723, 11.955], [8.079, 3.522, 7.15], [2.84, 0.066, 7.325], [6.01, 0.874, 8.315], [4.1, 3.896, 10.502], [5.057, 2.26, 5.973], [9.622, 5.495, 6.352], [9.512, 2.728, 11.226], [6.59, 1.38, 11.423], [3.342, 8.028, 7.6], [1.396, 0.926, 5.245], [5.08, 5.308, 6.54], [0.397, 1.204, 15.637], [6.542, 6.456, 11.451], [7.493, 1.018, 7.636], [3.972, 9.654, 12.226], [5.295, 4.607, 15.44], [1.676, 6.366, 6.14], [2.792, 6.027, 9.895], [3.942, 7.912, 14.833], [9.955, 2.936, 9.655], [4.261, 6.503, 5.742], [3.5, 9.539, 9.64], [9.736, 8.748, 12.483], [0.707, 5.04, 6.489], [0.348, 8.425, 11.407], [0.707, 1.94, 7.517], [2.998, 1.963, 12.12], [5.08, 1.998, 7.586], [7.29, 10.269, 17.127], [9.04, 4.748, 21.216], [3.751, 5.035, 17.361], [2.744, 8.917, 14.493], [3.788, 2.161, 22.321], [7.288, 2.162, 22.323], [2.385, 4.247, 15.183], [5.537, 6.11, 22.696], [2.474, 0.095, 13.504], [2.029, 10.359, 19.069], [5.455, 7.585, 18.754], [9.121, 10.231, 19.011], [8.959, 8.976, 17.277], [0.284, 8.884, 20.94], [9.041, 3.306, 22.745], [3.788, 8.883, 20.937], [4.364, 7.736, 16.389], [3.837, 2.505, 16.855], [3.792, 6.162, 20.738], [0.281, 4.866, 17.177], [7.297, 5.121, 17.074], [7.282, 8.882, 20.938], [9.032, 9.996, 21.223], [7.286, 6.164, 20.738], [9.033, 0.862, 22.695], [2.002, 7.497, 18.524], [0.327, 6.41, 18.59], [5.536, 10.0, 21.226], [7.292, 3.633, 20.929], [2.037, 3.303, 22.739], [0.386, 1.014, 18.637], [8.979, 7.588, 18.821], [5.54, 3.782, 17.418], [10.149, 2.313, 14.589], [0.288, 6.164, 20.736], [5.54, 4.75, 21.214], [5.537, 0.865, 22.702], [0.285, 7.407, 22.326], [9.112, 2.281, 18.854], [3.786, 7.408, 22.326], [4.179, 0.042, 16.862], [9.032, 8.552, 22.75], [4.196, 3.917, 13.322], [9.032, 3.738, 17.501], [9.209, 8.469, 15.007], [7.247, 6.455, 18.643], [0.286, 2.16, 22.32], [2.036, 6.108, 22.692], [3.79, 3.632, 20.928], [2.036, 0.861, 22.693], [0.284, 0.913, 20.736], [10.327, 7.391, 16.799], [7.302, 1.193, 18.609], [7.283, 7.407, 22.327], [1.967, 5.012, 19.098], [2.089, 3.812, 17.33], [2.036, 9.995, 21.221], [5.578, 9.126, 17.374], [3.665, 6.511, 18.676], [5.519, 10.242, 19.088], [8.965, 5.012, 19.062], [5.508, 2.254, 18.814], [2.017, 1.071, 15.398], [3.794, 0.913, 20.738], [2.036, 8.551, 22.748], [3.755, 1.101, 18.592], [10.328, 0.049, 16.727], [7.284, 0.913, 20.739], [0.288, 3.633, 20.926], [5.533, 8.554, 22.755], [2.04, 4.747, 21.214], [9.036, 6.11, 22.694], [5.539, 3.308, 22.741], [6.812, 6.225, 15.128], [5.66, 4.998, 19.08], [0.242, 0.079, 14.095], [3.657, 1.227, 15.79], [0.342, 2.384, 16.916], [2.073, 2.333, 18.733], [0.257, 4.488, 13.78], [4.28, 2.265, 13.115], [5.576, 4.053, 12.594], [8.914, 5.758, 14.979], [5.751, 2.505, 12.274], [6.351, 5.427, 12.722], [7.223, 7.75, 16.855], [9.867, 9.271, 13.857], [2.991, 9.506, 10.98], [10.248, 1.382, 13.345], [7.318, 2.627, 17.079]]}, "structure_after_r2SCAN": {"cell_angstrom": [10.5, 10.5, 28.0], "elements": "O O Si O O O O O O Si Si O Si Si Si O O O Si O O O Si O O O Si Si O O Si O O O Si O Si O O Si O O O O O Si O Si O Si Si O O Si Si Si O O O O O Si O O O O Si Si O O O O Hf O O Hf Hf O O Hf O O O Hf O O O O O O O O O Hf O O O Hf Hf O O Hf O Hf O O Hf O Hf O Hf O O O Hf O Hf Hf O O O O O Hf Hf O Hf Hf Hf Hf O O O O O O Hf O O O O Hf O O Tb O O Be O O Tb Be Be O O O O Be Be Be O", "tags": "01111011100000101111101111100001011011100010001001100011011011101101010121122121111122211211222211222111122221212111122222112112111111221122222211111111111111111", "positions_angstrom": [[4.499, 5.243, 8.07], [2.025, 2.668, 9.687], [3.772, 4.857, 14.516], [6.121, 7.971, 11.905], [4.072, 1.181, 14.145], [5.368, 9.921, 7.9], [3.768, 6.466, 14.135], [1.514, 9.634, 11.486], [0.052, 5.562, 10.078], [0.792, 3.009, 8.72], [7.914, 2.068, 6.446], [8.447, 5.785, 8.579], [2.76, 0.124, 5.706], [0.438, 2.083, 5.935], [9.248, 6.503, 9.83], [2.792, 8.955, 5.292], [1.796, 4.454, 11.68], [10.002, 7.994, 9.928], [9.912, 7.113, 15.099], [8.079, 6.522, 10.958], [1.266, 7.134, 11.671], [0.823, 3.657, 5.551], [5.467, 9.254, 12.628], [6.009, 1.083, 9.925], [8.093, 1.894, 11.248], [9.401, 4.069, 12.083], [2.731, 3.194, 11.024], [3.788, 9.513, 8.093], [1.086, 4.467, 8.001], [6.609, 2.054, 5.441], [2.963, 7.455, 6.123], [5.516, 6.087, 10.25], [4.731, 3.863, 5.816], [5.287, 8.638, 14.194], [4.232, 5.334, 9.635], [4.02, 1.155, 5.287], [1.482, 5.83, 10.77], [0.645, 6.665, 14.233], [6.451, 0.016, 12.349], [8.201, 5.135, 7.122], [9.337, 1.757, 5.693], [6.716, 5.608, 6.553], [0.092, 1.769, 11.864], [8.079, 3.522, 7.15], [2.84, 0.066, 7.325], [6.01, 0.874, 8.315], [4.106, 3.931, 10.479], [5.057, 2.26, 5.973], [9.622, 5.495, 6.352], [9.498, 2.749, 11.173], [6.592, 1.375, 11.416], [3.342, 8.028, 7.6], [1.396, 0.926, 5.245], [5.08, 5.308, 6.54], [0.319, 1.293, 15.501], [6.543, 6.483, 11.426], [7.493, 1.018, 7.636], [3.952, 9.663, 12.194], [5.226, 4.691, 15.303], [1.676, 6.366, 6.14], [2.796, 6.059, 9.862], [3.821, 7.969, 14.781], [9.929, 2.958, 9.607], [4.261, 6.503, 5.742], [3.516, 9.526, 9.636], [9.695, 8.793, 12.362], [0.707, 5.04, 6.489], [0.336, 8.463, 11.321], [0.707, 1.94, 7.517], [2.992, 1.977, 12.052], [5.08, 1.998, 7.586], [7.189, 10.385, 16.963], [8.942, 4.885, 21.04], [3.665, 5.13, 17.209], [2.643, 8.98, 14.409], [3.69, 2.298, 22.145], [7.19, 2.299, 22.147], [2.317, 4.334, 15.027], [5.439, 6.247, 22.52], [2.408, 0.16, 13.404], [1.931, 10.486, 18.894], [5.378, 7.72, 18.626], [9.012, 10.368, 18.847], [8.852, 9.097, 17.122], [0.186, 9.021, 20.764], [8.943, 3.442, 22.569], [3.69, 9.02, 20.761], [4.18, 7.79, 16.356], [3.741, 2.6, 16.702], [3.694, 6.299, 20.561], [0.191, 4.98, 16.984], [7.205, 5.234, 16.913], [7.184, 9.019, 20.762], [8.934, 10.133, 21.047], [7.188, 6.3, 20.561], [8.935, 0.999, 22.519], [1.906, 7.622, 18.379], [0.247, 6.536, 18.421], [5.438, 10.137, 21.05], [7.194, 3.77, 20.753], [1.939, 3.44, 22.563], [0.296, 1.143, 18.475], [8.879, 7.72, 18.66], [5.45, 3.892, 17.273], [10.058, 2.381, 14.458], [0.19, 6.301, 20.56], [5.442, 4.887, 21.038], [5.438, 1.002, 22.526], [0.187, 7.544, 22.15], [9.028, 2.419, 18.674], [3.688, 7.545, 22.15], [4.077, 0.133, 16.714], [8.934, 8.688, 22.574], [4.157, 3.955, 13.211], [8.936, 3.875, 17.329], [9.083, 8.554, 14.852], [7.153, 6.585, 18.479], [0.188, 2.297, 22.144], [1.938, 6.245, 22.516], [3.692, 3.769, 20.751], [1.938, 0.998, 22.517], [0.186, 1.05, 20.56], [10.246, 7.528, 16.649], [7.217, 1.316, 18.433], [7.184, 7.544, 22.151], [1.865, 5.144, 18.919], [1.999, 3.922, 17.183], [1.938, 10.132, 21.045], [5.479, 9.24, 17.221], [3.584, 6.652, 18.477], [5.43, 10.364, 18.918], [8.876, 5.142, 18.883], [5.415, 2.373, 18.659], [1.939, 1.167, 15.24], [3.696, 1.05, 20.562], [1.938, 8.688, 22.572], [3.658, 1.216, 18.43], [10.229, 0.157, 16.585], [7.185, 1.05, 20.563], [0.19, 3.77, 20.749], [5.435, 8.691, 22.579], [1.942, 4.884, 21.038], [8.938, 6.247, 22.518], [5.441, 3.444, 22.564], [6.748, 6.331, 14.964], [5.568, 5.131, 18.909], [0.158, 0.139, 13.986], [3.57, 1.315, 15.66], [0.292, 2.484, 16.759], [1.987, 2.464, 18.598], [0.215, 4.576, 13.716], [4.256, 2.28, 13.042], [5.564, 4.058, 12.53], [8.866, 5.839, 14.869], [5.747, 2.512, 12.241], [6.355, 5.416, 12.663], [7.112, 7.866, 16.699], [9.774, 9.351, 13.721], [2.977, 9.513, 10.958], [10.195, 1.439, 13.235], [7.226, 2.743, 16.919]]}, "notes_on_the_results": {"known_limit": "Where our DFT code holds a lanthanide's 4f shell in the core, it uses pslibrary's PAW files with an added f projector. That projector was set by agreement with VASP, so a repeat in VASP isn't wholly independent. "}, "run_times": ["melt and quench of 2 cells with the learned potential PET-MAD, 64 runs (161 atoms): 2,638 to 6,477 s each on 4 vCPUs (AMD EPYC, Intel Xeon).", "r²SCAN relaxation in our DFT code, 128 runs (161 atoms): 132 to 972 s each on 16 vCPUs (AMD EPYC, Intel Xeon).", "HSE06 single point in our DFT code, 4 runs (161 atoms): 801 to 875 s each on 16 vCPUs (AMD EPYC, Intel Xeon)."]}